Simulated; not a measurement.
{"formula": "K2NiAs2", "space_group": "Cmcm", "property": "lattice thermal conductivity", "of": {"temperature_K": 600}, "method": {"name": "the phonons' Boltzmann equation with three-phonon, four-phonon and isotope scattering, and wave-like tunnelling between branches, on forces from r²SCAN+rVV10", "program": "The DFT code, phono3py 4.13 and FourPhonon 1.3, with our own scripts for the force constants", "known_error": "In our tests near 300 K, some in PBEsol, crystals that were too anharmonic for this method or had imaginary modes came out at 0.3 to 4 times the measured value."}, "notes": ["An element's sites are numbered in the order in which the structure lists them.", "Wavevectors q are in the reciprocal axes of the conventional cell. After ≡ comes the shortest equivalent one."], "caution": "Some of these results are doubtful; see the notes after them.", "structure": {"cell": {"a": 6.54, "b": 13.788, "c": 5.689}, "sites": [["K", "4c", 0, 0.2073, 0.25], ["K", "4c", 0, 0.5914, 0.25], ["Ni", "4a", 0, 0, 0], ["As", "8g", 0.185, 0.8978, 0.25]], "relaxed_in": "r²SCAN+rVV10", "starting_structure": "a measured one from the Crystallography Open Database"}, "values": {"conductivity_W_per_m_K": null}, "ground_state": {"method": "r²SCAN+rVV10", "program": "dft", "energy_above_hull_meV_per_atom": 0, "magnetic_order": "none"}, "notes_on_the_results": {"notes": ["The conductivity isn't settled, since in displacements as large as thermal motion's at 600 K the cubic forces are 32.8% of the harmonic ones, and we trust force constants of the lattice at rest only up to 30%. The fitted force constants give no imaginary phonon.", "Its phonons' widths are on average 9.8% of their frequencies, where we trust this perturbation theory only up to 8%. The solution itself came to 0.61 W/(m K), as a mean over directions. That and the figures below may be far off, and count as no values. In our tests, crystals that were too anharmonic mostly came out at 0.4 to 0.9 times their measured conductivities, but CuI at 4 times. The force constants were fitted to the forces in 128 randomly displaced supercells, with Born charges found by perturbation theory with r²SCAN.", "By direction, the solution came to 0.52 W/(m K) along a, 0.53 along b and 0.78 along c.", "The heat capacity is 1.60 MJ/(m³ K). In displacements as large as classical thermal motion's, the cubic forces are 33% of the harmonic ones. The strongest bonds set that figure, which says little of a loosely held atom. Over all the modes, most of which carry little heat, the phonons' widths are on average 9.8% of their frequencies. Four-phonon collisions make 19% of the scattering of those that carry the heat.", "Half of the heat is carried by phonons below 32 cm⁻¹, and nine tenths below 124, in a spectrum that reaches 338 and whose widest gap runs from 195 to 217. Half is carried by free paths of over 7.3 nm, in modes that hold 0.79% of the heat capacity. Half is carried by phonons that are faster than 1.9 km/s, and half by those that live longer than 3.5 ps. These medians follow whichever modes still carry the heat, so more scattering can raise them.", "By frequency, in steps of 25 cm⁻¹ from zero, the shares of the heat are 34, 40, 8, 3, 5, 3, 1, 0, 0 and 1%, with 4% above 250. By branch, counted from the lowest at each wavevector, the first 6 carry 26, 29, 23, 2, 2 and 1%, and the other 24 together 18%.", "These are the 8 modes with the largest shares of the heat on this mesh of 990 wavevectors, each with its number of equivalent wavevectors, its frequency, speed and lifetime, and their joint share: branch 2 at q = (0, 1/5, 0), ×2, 12 cm⁻¹, 2.4 km/s, 49 ps, 3.3%; branch 3 at q = (1/9, 0, 0), ×2, 19 cm⁻¹, 3.2 km/s, 21 ps, 3.1%; branch 2 at q = (0, 0, 1/11), ×2, 13 cm⁻¹, 2.5 km/s, 32 ps, 2.7%; branch 3 at q = (0, 1/5, 0), ×2, 15 cm⁻¹, 3.0 km/s, 21 ps, 2.2%; branch 3 at q = (0, 1/5, 1/11), ×4, 28 cm⁻¹, 3.7 km/s, 6.9 ps, 2.2%; branch 3 at q = (1/9, 1/5, 0), ×4, 26 cm⁻¹, 3.2 km/s, 7.8 ps, 1.9%; branch 2 at q = (1/9, 1/5, 1/11), ×8, 21 cm⁻¹, 2.2 km/s, 9.1 ps, 1.8%; branch 3 at q = (1/9, 1/5, 1/11), ×8, 32 cm⁻¹, 3.3 km/s, 3.8 ps, 1.6%. The modes nearest Γ also stand for the longer waves that the mesh misses, so their shares, and those of the lowest frequencies, depend on the mesh. The four-phonon rates are sampled at random, so the lifetime and share of a mode that is scattered mostly that way can be far off.", "It would be 19% higher without four-phonon scattering, the same with one isotope of each element, and the same by relaxation times. Tunnelling between modes gives 27% of it, or 0.17 W/(m K), which is left out of the shares of the heat above. Our own correction for the longest sound waves, which phono3py's mesh samples poorly, gives 9% of the conductivity. In grains of 100 nm, whose walls scatter every phonon, it is 0.55 W/(m K), or 90% as much. That includes 0.17 W/(m K) of tunnelling, which was calculated again with the walls' scattering added to the modes' widths. Of the heat in those grains, tunnelling aside, half is carried below 36 cm⁻¹ and nine tenths below 136, and the lowest three branches carry 73%. With tunnelling, the conductivity within such a grain is 0.47 W/(m K) along a, 0.46 along b and 0.71 along c. Tunnelling isn't calculated again for the mean values without four-phonon scattering and with one isotope of each element, but is held at 0.17 W/(m K).", "By the fitted force constants, the lowest optical mode at Γ is 57 cm⁻¹, with 99% of its kinetic energy on As; and the lowest mode of the waves that double the cell, at the zone-boundary point q = (1, 0, 0) ≡ (0, 1, 0), is 38 cm⁻¹, moving the atoms mostly along a, with 65% of its kinetic energy on As, 24% on K (21% on K2) and 10% on Ni. Under 40 cm⁻¹ the fit can be off by tens of cm⁻¹, and can hide a weak instability. A mode can be low because its atoms are heavy, so these shares needn't show which atom is held most loosely.", "At 600 K its phonons are strongly damped. Heat then also shifts their frequencies, which is left out, and can change the value by a third or more.", "A separate calculation of its harmonic spectrum, by frozen waves, found no imaginary mode at its own wavevectors.", "The remaining notes are on the crystal's structure and ground state.", "In r²SCAN+rVV10, a gap as narrow as this crystal's is often half the real one, or less."]}, "run_times": {"this_property": ["Drawing of randomly displaced supercells: 2 s on 4 vCPUs (AMD EPYC).", "r²SCAN+rVV10 single point, 132 runs: from 15 s (30 atoms, 20 k-points) to 66 s (50 atoms, 36 k-points) on 16 vCPUs, summing to 67 min.", "r²SCAN DFPT permittivity and Born charges with their ground state (10 atoms, 160 k-points, further k-points of its own for the field's response): 71 s on 16 vCPUs (AMD EPYC).", "phono3py and FourPhonon, phonon Boltzmann transport with three-phonon scattering and randomly sampled four-phonon processes, after a fit of force constants to given forces (10 atoms, 990 three-phonon q-points): 3.9 min on 16 vCPUs (Intel Xeon).", "Together these used 19 vCPU-hours."]}}